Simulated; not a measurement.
{"formula": "Y3Mn2Sb3O14", "space_group": "R-3m", "property": "surface energy and band edges", "of": {"face": "(1 0 -1 4)", "terminations": ["half a plane of O, with 2 O at 0.19 Å and YMn2Sb at 0.43 Å beneath it as cut", "half a plane of O, with 3 O at 1.27 Å beneath it as cut"]}, "method": {"name": "r²SCAN+U (U = 1.7 eV on Mn) on a slab, with HSE06 for the band edges that are marked so", "program": "dft", "known_error": "Magnets with a gap are untested, and on ten faces of other crystals ionisation energies were on average 0.8 eV too low in r²SCAN and 0.4 eV off in HSE06, and up to 1.7 and 1.1 too low. No slab in those tests had a U."}, "notes": ["The slab was started in the crystal's magnetic order, and no other was tried at the face.", "The band edges are the crystal's own, and leave out the face's states in the gap, which either side may hold.", "The moments are sizes, for each element's outermost atoms, however deep those lie. Each is within a sphere whose radius is about 0.4 of its atom's shortest bond, so a change in that bond at the face changes the value by that alone.", "The cut leaves half of one plane on each side, and a face that ends in a whole plane can have very different values.", "The slab's two sides differ, so its energy and stress are their means, and any pair of numbers is in the order of the terminations.", "With a U, the d or f electrons at a face may have several states, and no other was sought.", "The slab is bare and stoichiometric. A learned potential (PET-OMat) chose its cut and starting positions, from which r²SCAN+U relaxed it, with its middle held. A reconstruction may have been missed.", "The values leave out spin–orbit coupling.", "The remaining notes are on the crystal's structure and ground state.", "In our tests on oxides of divalent Mn or Ni, the gap in r²SCAN with a U was mostly too narrow, by up to 1.8 eV.", "r²SCAN+U can choose the wrong magnetic order, or give one to a crystal that really has none."], "caution": "Some of these results are doubtful; see the notes after them.", "structure": {"cell": {"a": 7.39, "c": 17.309}, "sites": [["Y", "9d", 0.5, 0, 0.5], ["Mn", "3a", 0, 0, 0], ["Mn", "3b", 0, 0, 0.5], ["Sb", "9e", 0.5, 0, 0], ["O", "6c", 0, 0, 0.1185], ["O", "18h", 0.1343, 0.8657, 0.6863], ["O", "18h", 0.1521, 0.8479, 0.4449]], "relaxed_in": "r²SCAN+U (U = 1.7 eV on Mn)", "starting_structure": "a calculated one from the Materials Project", "slab": {"atoms": 110, "thickness_A": 17.9, "surface_cell": {"a": 7.39, "b": 10.3, "gamma": 90.0}}}, "values": {"mean_surface_energy_J_per_m2": 1.4, "ionisation_energy_eV": [4.94, 5.72], "electron_affinity_eV": [3.32, 4.1], "ionisation_energy_hse06_eV": [5.56, 6.46], "electron_affinity_hse06_eV": [3.04, 3.93], "empty_surface_states_below_conduction_bottom_eV": 1.08, "mean_tensile_surface_stress_averaged_over_directions_N_per_m": 1.5, "outer_atoms_move_out_from_slab_middle_A": [{"O": -0.18}, {"O": 0.28}], "moment_within_spheres_of_topmost_atoms_μB": [{"Mn": {"least": 3.11, "greatest": 3.46}}, {"Mn": 3.34}], "their_moment_within_spheres_in_the_crystal_μB": [{"Mn": 4.2}, {"Mn": 4.2}]}, "ground_state": {"method": "r²SCAN+U", "program": "dft", "energy_above_hull_meV_per_atom": 0, "magnetic_order": "ferrimagnetic", "kind_of_order_is_decided_in_this_method": false}, "notes_on_the_results": {"notes": ["Relaxing forms new Mn–O bonds of 1.77 Å in place of severed ones.", "It moves O atoms by up to 1.1 Å, so the values are of a face that has rearranged, and may no longer end as it was cut.", "The cut breaks 9.2 Y–O (2.29 to 2.58 Å), 6.6 Sb–O (1.94 to 1.99 Å) and 5.3 Mn–O (2.05 to 2.57 Å) bonds per nm², for the two new faces together.", "Another cut of this face, which the learned potential puts about as low or lower, wasn't calculated to the end or failed a check.", "The remaining notes are on the crystal's structure and ground state.", "The magnetic order is undecided, since the lowest states are too close to rank with confidence."]}, "run_times": {"this_property": ["The learned potential PET-OMat, first guess at the structure, which DFT may not use (22 atoms): 12 s on 4 vCPUs (Intel Xeon).", "The learned potential PET-OMat, screening and relaxations of candidate slabs, 5 runs: from 69 s (at most 96 atoms, 1 face) to 7.7 min (at most 96 atoms, 8 faces) on 16 vCPUs, summing to 18 min.", "r²SCAN+U single point, 30 runs (spin-polarised): from 21 s (22 atoms, 42 k-points) to 30 min (132 atoms, 40 k-points, cell with vacuum) on 16 vCPUs, summing to 3.7 h.", "r²SCAN+U single point (132 atoms, 40 k-points, spin-polarised, cell with vacuum): 17 min on 32 vCPUs (Intel Xeon).", "r²SCAN+U single point, 2 runs (22 atoms, spin-polarised): 47 s (45 k-points) and 62 s (42 k-points) on 4 vCPUs (Intel Xeon).", "r²SCAN+U relaxation in a fixed cell, 10 runs (spin-polarised, cell with vacuum): from 97 s (66 atoms, 6 k-points, 8 steps) to 27 min (110 atoms, 24 k-points, 11 steps) on 16 vCPUs, summing to 83 min.", "r²SCAN+U single point with band energies, 4 runs (spin-polarised, cell with vacuum): from 9.2 min (110 atoms, 12 k-points, bands at 14 k-points) to 32 min (132 atoms, 40 k-points, bands at 14 k-points) on 16 vCPUs (Intel Xeon), summing to 69 min.", "r²SCAN+U single point with band energies (22 atoms, 3×3×3 k-mesh, bands at 1 k-point, spin-polarised): 18 s on 4 vCPUs (Intel Xeon).", "HSE06 single point, 4 runs (spin-polarised): from 55 s (22 atoms, 3×3×3 k-mesh) to 29 min (88 atoms, 6 k-points, cell with vacuum) on 16 vCPUs (Intel Xeon), summing to 55 min.", "Together these used 129 vCPU-hours.", "These runs were for 7 cuts of its faces together."]}}